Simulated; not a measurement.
{"formula": "NbV2Ir3", "space_group": "P4/mmm", "property": "Mössbauer parameters", "of": {"nucleus": "193Ir"}, "method": {"name": "r²SCAN", "program": "dft", "known_error": "These runs use the DFT code's usual PAW data, as the ground state did."}, "notes": ["The hyperfine field rests on the calculated magnetic order, leaves out its orbital and dipolar parts, which can be as large, and isn't given as a value. It has hardly been tested at this nucleus, and may be several times off.", "Spin–orbit coupling is left out, which can move the gradients at and beside Ir. In our tests it moved some heavy elements' by next to nothing, and Bi's in Bi₂Se₃ by over half.", "The gradients are those of the magnetic state, whose order, uneven filling of the orbitals or slight distortion can give a site a gradient or an asymmetry that the structure's symmetry forbids.", "The remaining notes are on the crystal's structure and ground state.", "r²SCAN can give a metal moments that are too large, or that the real one lacks, and can choose the wrong order."], "caution": "Some of these results are doubtful; see the notes after them.", "structure": {"cell": {"a": 2.801, "c": 11.051}, "sites": [["Nb", "1a", 0, 0, 0], ["V", "2g", 0, 0, 0.3379], ["Ir", "1d", 0.5, 0.5, 0.5], ["Ir", "2h", 0.5, 0.5, 0.1846]], "relaxed_in": "r²SCAN", "starting_structure": "a calculated one from the Alexandria database"}, "values": {"sites": {"Ir1": {"isomer_shift_mm_per_s": 1.18, "quadrupole_splitting_mm_per_s": 1.99, "Vzz_1e21_V_per_m2": 12.9, "asymmetry": 0, "Vzz_axis": "along c", "contact_hyperfine_field_T": null}, "Ir2": {"isomer_shift_mm_per_s": 1.25, "quadrupole_splitting_mm_per_s": 0.8, "Vzz_1e21_V_per_m2": 5.19, "asymmetry": 0, "Vzz_axis": "along c", "contact_hyperfine_field_T": null}}, "mean_isomer_shift_mm_per_s": 1.23}, "ground_state": {"method": "r²SCAN", "program": "dft", "energy_above_hull_meV_per_atom": 43, "magnetic_order": "ferromagnetic", "kind_of_order_is_decided_in_this_method": false}, "notes_on_the_results": {"notes": ["The parameters are for atoms at rest. Velocities are for the γ ray of 73 keV. The splitting has the sign of eQVzz, for the ground level's tabulated quadrupole moment Q of +751 mb (Stone, IAEA, INDC(NDS)-0833, 2021). A site's number counts its element's sites in the structure's order.", "At Ir1 the calculation gives a contact hyperfine field of −44.7 T, counted as positive along the crystal's net spin moment.", "At Ir2, a coarser mesh of k-points changes the quadrupole splitting by 0.05 mm/s.", "At Ir2 the calculation gives a contact hyperfine field of −22.3 T, counted as positive along the crystal's net spin moment.", "By Löwdin's projections in the DFT code, Ir1's d orbitals hold 7.96 electrons, and dxy + dx²−y² − (dxz + dyz)/2 − dz² is −0.04, with z along the axis of Vzz; Ir2's d orbitals hold 7.92 electrons, and dxy + dx²−y² − (dxz + dyz)/2 − dz² is −0.02, with z along the axis of Vzz. These counts move charge from anions to cations, so they compare only between sites with like neighbours, and to about 0.03 electron. A positive imbalance makes Vzz more positive, but uneven p orbitals, which aren't counted, often outweigh it.", "The isomer shift is against Ir metal, from the density at the nucleus by a straight line that is fitted to the measured shifts of 7 sites. So few sites make the known error itself unsure, and five of them are complex ions, which we calculated in salts of our own choice.", "The remaining notes are on the crystal's structure and ground state.", "The magnetic order is undecided, since the lowest states are too close to rank with confidence."]}, "run_times": {"this_property": ["r²SCAN single point with electric field gradients (6 atoms, 4,410 k-points, spin-polarised): 3.8 min on 4 vCPUs (Intel Xeon).", "r²SCAN single point with electric field gradients on a coarser k-mesh as a check (6 atoms, 2,048 k-points, spin-polarised): 51 s on 4 vCPUs (Intel Xeon).", "r²SCAN single point (6 atoms, 1,600 k-points, spin-polarised): 2.5 min on 4 vCPUs (AMD EPYC).", "Together these used 29 vCPU-minutes."]}}